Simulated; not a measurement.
{"formula": "BiVO(PO4)", "space_group": "P-1", "property": "lattice thermal conductivity", "of": {"temperature_K": 600}, "method": {"name": "the phonons' Boltzmann equation with three-phonon, four-phonon and isotope scattering but none by spins, and wave-like tunnelling between branches, on forces from r²SCAN+U", "program": "The DFT code, phono3py 4.13 and FourPhonon 1.3, with our own scripts for the force constants", "known_error": "In our test of r²SCAN near 300 K on 44 crystals that are bonded in three dimensions, it lay typically 13% above single crystals' measured values and 50% above polycrystals', and one in ten was off by a factor of 2. None of those was a metal or a magnet, or held hydrogen."}, "notes": ["The crystal is taken as perfectly ordered, and any mixing of its elements on one kind of site, as in a solid solution, would usually lower the conductivity, and greatly if their masses differ widely.", "The conductivity is a mean over directions, for the perfect lattice as it is at 0 K, whether or not that survives to this temperature.", "The force constants were fitted to the forces in 142 randomly displaced supercells, with Born charges found by perturbation theory with PBEsol+U, on the crystal as relaxed in that, with a U of 2.4 eV on V.", "The forces are those of the antiferromagnetic state that was calculated, at 0 K. Heat that the spins carry is left out, and so is their scattering of phonons. That scattering would lower the lattice's part, above all where the spins are disordered. In our test at 300 K, MnF₂, MnO and MnTe, and NiO and Fe₂O₃ with a U, came out at 0.7 to 1.4 times their measured conductivities, but Cr₂O₃ at 3.4 times.", "The strongest bonds set the cubic forces' share, which says little of a loosely held atom.", "The carriers' medians are weighted by the heat that each mode carries, and that of the free path needn't be the product of the other two. These medians follow whichever modes still carry the heat, so more scattering can raise them.", "Branches are counted from the lowest at each wavevector.", "The phonons' mesh has 441 wavevectors, and a listed mode's share of the heat is that of all its equivalent wavevectors together. The modes nearest Γ also stand for the longer waves that the mesh misses, so their shares, and those of the lowest frequencies, depend on the mesh.", "Tunnelling between branches is in the conductivity, and is left out of the shares of the heat and of the medians.", "The heat capacity and the diffusivity too are the vibrations' alone.", "Wavevectors q are in the reciprocal axes of the conventional cell.", "The vibrations are calculated without spin–orbit coupling, which can shift them with such heavy atoms.", "The remaining notes are on the crystal's structure and ground state.", "In our tests on oxides, the gap in r²SCAN with a U missed measured ones by 0.5 eV on average, and was about as often too wide as too narrow.", "With spin–orbit coupling a gap in r²SCAN+U is usually too narrow, so it needn't be nearer the real one than the gap without.", "r²SCAN+U can choose the wrong magnetic order, or give one to a crystal that really has none."], "structure": {"cell": {"a": 5.34, "b": 6.65, "c": 6.715, "alpha": 110.56, "beta": 106.6, "gamma": 98.07}, "sites": [["Bi", "2i", 0.1093, 0.2748, 0.0474], ["V", "2i", 0.3279, 0.863, 0.7292], ["P", "2i", 0.3383, 0.3198, 0.6181], ["O", "2i", 0.1058, 0.2754, 0.3952], ["O", "2i", 0.2384, 0.168, 0.7249], ["O", "2i", 0.262, 0.9973, 0.0456], ["O", "2i", 0.4022, 0.7215, 0.4199], ["O", "2i", 0.4004, 0.5683, 0.7859]], "relaxed_in": "r²SCAN+U (U = 1 eV on V)", "starting_structure": "a calculated one from the Open Quantum Materials Database"}, "values": {"conductivity_W_per_m_K": 2.6, "conductivity_by_axis_W_per_m_K": {"a": 2.6, "b": 2.8, "c": 2.7}, "principal_conductivities_W_per_m_K": [2.2, 2.7, 3.0], "isotopically_pure_conductivity_W_per_m_K": 2.6, "conductivity_in_100_nm_grains_W_per_m_K": 2.0, "conductivity_by_axis_within_one_100_nm_grain_W_per_m_K": {"a": 1.9, "b": 2.2, "c": 2.1}, "frequency_below_which_heat_is_carried_in_100_nm_grains_cm-1": {"50%": 51, "90%": 231}, "percent_of_heat_by_the_lowest_three_branches_in_100_nm_grains": 72, "lattice_thermal_diffusivity_mm2_per_s": 0.92, "isochoric_heat_capacity_MJ_per_m3_K": 2.87, "heat_carriers": {"median_free_path_nm": 27, "median_speed_km_per_s": 2.5, "median_lifetime_ps": 10, "percent_of_heat_capacity_that_carries_half_the_heat": 0.5}, "frequency_below_which_heat_is_carried_cm-1": {"50%": 43, "90%": 178}, "percent_of_heat_by_frequency_cm-1": {"0 to 50": 60, "50 to 100": 24, "100 to 150": 4, "150 to 200": 4, "200 to 250": 2, "250 to 300": 2, "over 300": 4}, "percent_of_heat_by_branch": {"1": 31, "2": 29, "3": 20, "4": 2, "5": 2, "6": 1, "7 to 48": 15}, "modes_that_carry_the_most_heat": [{"branch": 2, "at": "q = (1/9, 0, 0)", "equivalent_wavevectors": 2, "frequency_cm-1": 20, "speed_km_per_s": 2.8, "lifetime_ps": 65, "percent_of_heat": 3.4}, {"branch": 3, "at": "q = (0, 1/7, 0)", "equivalent_wavevectors": 2, "frequency_cm-1": 41, "speed_km_per_s": 4.7, "lifetime_ps": 16, "percent_of_heat": 2.5}, {"branch": 3, "at": "q = (0, 0, 1/7)", "equivalent_wavevectors": 2, "frequency_cm-1": 40, "speed_km_per_s": 4.7, "lifetime_ps": 14, "percent_of_heat": 2.1}, {"branch": 3, "at": "q = (1/9, 0, 0)", "equivalent_wavevectors": 2, "frequency_cm-1": 38, "speed_km_per_s": 4.7, "lifetime_ps": 14, "percent_of_heat": 2.1}, {"branch": 2, "at": "q = (1/9, 0, −1/7)", "equivalent_wavevectors": 2, "frequency_cm-1": 24, "speed_km_per_s": 3.0, "lifetime_ps": 31, "percent_of_heat": 2.0}, {"branch": 1, "at": "q = (1/9, 0, 0)", "equivalent_wavevectors": 2, "frequency_cm-1": 14, "speed_km_per_s": 2.0, "lifetime_ps": 71, "percent_of_heat": 1.9}, {"branch": 2, "at": "q = (0, 0, 1/7)", "equivalent_wavevectors": 2, "frequency_cm-1": 27, "speed_km_per_s": 3.5, "lifetime_ps": 22, "percent_of_heat": 1.9}, {"branch": 1, "at": "q = (1/9, 0, −1/7)", "equivalent_wavevectors": 2, "frequency_cm-1": 22, "speed_km_per_s": 2.5, "lifetime_ps": 41, "percent_of_heat": 1.9}], "heat_capacity_weighted_anharmonic_linewidth_percent_of_frequency": 3.5, "cubic_forces_at_classical_thermal_displacements_percent_of_harmonic": 20, "four_phonon_percent_of_heat_carrying_phonons_scattering": 12, "tunnelling_percent_of_conductivity": 14}, "ground_state": {"method": "r²SCAN+U", "program": "dft", "energy_above_hull_meV_per_atom": 67, "magnetic_order": "antiferromagnetic"}, "notes_on_the_results": {"notes": ["The direction of the lowest principal value lies 37° from the normal to b and c.", "The conductivity would be 13% higher without four-phonon scattering, and unchanged in the relaxation-time approximation.", "Our own correction for the longest sound waves, which phono3py's mesh samples poorly, gives 15% of the conductivity.", "The grains' walls are taken to scatter every phonon. The conductivity in grains includes 0.37 W/(m K) of tunnelling, which was calculated again with the walls' scattering added to the modes' widths. The values by axis within one grain include tunnelling.", "Tunnelling isn't calculated again for the mean values without four-phonon scattering and with one isotope of each element, but is held at 0.37 W/(m K).", "By the fitted force constants, the lowest optical mode at Γ is 67 cm⁻¹, moving the atoms mostly along c, with 91% of its kinetic energy on Bi; and the lowest mode of the waves that double the cell, at q = (0, 1/2, 1/2), is 42 cm⁻¹, with 73% of its kinetic energy on Bi and 13% on O. A mode can be low because its atoms are heavy, so these shares needn't show which atom is held most loosely.", "A separate calculation of its harmonic spectrum, by frozen waves, found no imaginary mode at its own wavevectors."]}, "run_times": {"this_property": ["Drawing of randomly displaced supercells: 2 s on 4 vCPUs (AMD EPYC).", "r²SCAN+U single point, 146 runs (spin-polarised): from 11 s (48 atoms, 9 k-points) to 2.5 min (80 atoms, 16 k-points) on 16 vCPUs, summing to 1.8 h.", "PBEsol+U single point (16 atoms, 48 k-points, spin-polarised): 49 s on 4 vCPUs (Intel Xeon).", "PBEsol+U single point (16 atoms, 200 k-points, spin-polarised): 44 s on 16 vCPUs (Intel Xeon).", "PBEsol+U relaxation (16 atoms, 48 k-points, spin-polarised, 7 steps): 21 s on 16 vCPUs (Intel Xeon).", "PBEsol+U single point with band energies, 3 runs (16 atoms, 200 k-points, spin-polarised): from 41 s (bands at 54 k-points) to 89 s (bands at 150 k-points) on 16 vCPUs (Intel Xeon), summing to 2.9 min.", "PBEsol+U DFPT permittivity and Born charges with their ground state (16 atoms, 120 k-points, further k-points of its own for the field's response, spin-polarised): 2.3 min on 16 vCPUs (Intel Xeon).", "phono3py and FourPhonon, phonon Boltzmann transport with three-phonon scattering and randomly sampled four-phonon processes, after a fit of force constants to given forces (16 atoms, 441 three-phonon q-points): 7.3 min on 16 vCPUs (AMD EPYC).", "Together these used 33 vCPU-hours."]}}